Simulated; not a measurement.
{"formula": "Mg2P2Se6", "space_group": "C2/m", "property": "Bader charges", "method": {"name": "r²SCAN+rVV10, with Bader's analysis of the density", "program": "our DFT code", "known_error": "In our tests on over 100 crystals, our DFT code's and VASP's mean charges of an element differed by 0.01 e in the median, and by about 0.3 e at most, in perchlorates, where our DFT code's match a calculation with all the electrons."}, "notes": ["A Bader charge is not an oxidation state: in a salt it's usually smaller, and in an alloy it also counts how the atoms share the space.", "Our own script averages the atoms' charges, and gives any maximum of the density on a bond between two like atoms of a non-metal or metalloid to those atoms.", "The remaining notes are on the crystal's structure and ground state.", "The gap in r²SCAN+rVV10 is typically 20 to 30% too narrow, by our tests."], "values": {"mean_charges_e": {"Mg": 1.67, "P": 0.43, "Se": -0.7}, "mean_basin_volumes_Å3": {"Mg": 6.1, "P": 14.5, "Se": 33.3}}, "structure": {"cell": {"a": 6.389, "b": 11.071, "c": 7.127, "beta": 106.97}, "sites": [["Mg", "4g", 0, 0.1671, 0], ["P", "4i", 0.447, 0, 0.8371], ["Se", "4i", 0.2512, 0, 0.2505], ["Se", "8j", 0.2468, 0.335, 0.2519]], "relaxed_in": "r²SCAN+rVV10", "starting_structure": "a calculated one from the Alexandria database"}, "ground_state": {"method": "r²SCAN+rVV10", "program": "our DFT code", "energy_above_hull_meV_per_atom": 0, "magnetic_order": "none"}, "run_times": {"this_property": ["Our DFT code, r²SCAN+rVV10 single point with Bader charges (10 atoms, 160 k-points): 12 s on 16 vCPUs (AMD EPYC)."]}}